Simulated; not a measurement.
{"material": "amorphous Si₆₀H₂₁N₁₉ at 2.312 g/cm³", "nominal_atomic_percent": {"H": 21.0, "N": 19.0, "Si": 60.0}, "how_its_cells_were_made": "Learned potentials (NEPs) cooled 6 melts of about 115 atoms (starting temperature 2900 to 3300 K) at 6.4 to 29 K/ps, at the stated density. Of several coolings of each, the amorphous one of lowest energy was annealed by the learned potential PET-MAD. The amorphous ones were 6 from NEP89. VASP, in r²SCAN+rVV10 without spin, then relaxed each glass's atoms at 0 K. Springs hindered gas molecules from forming while it was hot. The density is an input. So fast a quench leaves far more dangling bonds than a real film has, and the composition may really crystallise or unmix.", "cell": "Number 4 of 6. One cell's values scatter about the glass's.", "atoms_in_the_cell": {"H": 24, "N": 22, "Si": 69}, "structure": {"method": "A learned potential's quench, last relaxed in r²SCAN+rVV10 by our DFT code.", "cubic_cell_side_angstrom": 11.77, "positions_angstrom": {"H": [[5.83, 1.41, 0.48], [4.39, 0.25, 6.18], [4.86, 2.94, 5.71], [1.49, 3.81, 3.83], [8.66, 7.16, 5.16], [5.75, 6.54, 4.13], [7.61, 10.22, 5.54], [4.9, 8.18, 8.24], [4.46, 10.93, 8.95], [4.49, 5.74, 8.87], [4.62, 9.86, 6.55], [9.83, 10.27, 2.06], [6.17, 1.38, 4.28], [7.68, 3.11, 11.74], [8.89, 0.45, 8.8], [9.11, 10.4, 9.34], [9.18, 5.85, 2.9], [2.29, 11.57, 4.51], [8.08, 0.95, 6.61], [4.26, 5.03, 10.9], [4.7, 3.69, 3.42], [6.09, 4.73, 4.79], [5.95, 2.05, 7.33], [8.37, 6.48, 11.74]], "N": [[7.59, 9.28, 1.06], [5.95, 7.27, 0.21], [6.41, 0.79, 9.53], [0.05, 3.4, 6.58], [6.96, 5.61, 9.88], [2.98, 2.77, 10.9], [6.47, 8.09, 6.07], [3.34, 6.9, 11.26], [8.93, 8.81, 7.3], [8.21, 6.29, 7.58], [2.75, 3.27, 1.78], [2.29, 10.83, 7.17], [2.15, 3.71, 8.34], [3.69, 1.39, 8.44], [2.29, 1.84, 6.04], [4.06, 5.9, 2.12], [6.69, 10.11, 8.14], [5.91, 10.09, 10.89], [5.27, 3.61, 0.87], [5.39, 3.32, 9.63], [6.19, 4.57, 7.33], [7.66, 8.29, 9.89]], "Si": [[9.19, 9.98, 0.74], [10.67, 8.73, 7.04], [3.06, 5.32, 5.61], [8.48, 1.18, 2.32], [1.94, 3.63, 0.3], [0.98, 0.19, 1.34], [3.74, 9.18, 1.82], [2.88, 1.55, 2.19], [5.2, 4.37, 5.92], [1.65, 9.67, 0.86], [2.75, 10.26, 10.63], [9.17, 3.31, 8.81], [11.19, 7.98, 4.06], [6.5, 0.37, 3.22], [7.92, 4.62, 7.18], [7.92, 10.51, 4.12], [1.93, 7.3, 6.3], [0.67, 7.52, 0.76], [9.43, 7.31, 2.68], [0.95, 6.75, 2.89], [1.79, 3.44, 6.62], [11.35, 0.99, 11.35], [3.18, 0.61, 6.95], [9.28, 1.48, 5.89], [10.84, 2.22, 7.5], [3.1, 8.03, 10.02], [4.63, 10.6, 0.21], [11.44, 3.25, 0.07], [5.0, 0.68, 1.47], [8.17, 6.7, 9.29], [9.08, 0.48, 0.07], [1.19, 4.97, 9.16], [3.7, 8.84, 4.13], [5.7, 4.88, 8.94], [8.12, 1.26, 9.77], [10.73, 3.25, 2.26], [9.83, 0.1, 4.1], [8.45, 3.46, 2.79], [3.15, 6.55, 3.55], [5.63, 9.06, 7.24], [8.07, 7.56, 6.45], [4.36, 7.14, 0.9], [10.97, 4.55, 5.56], [0.28, 4.63, 3.5], [1.99, 9.66, 5.8], [11.45, 10.05, 5.19], [2.45, 2.28, 9.3], [11.75, 8.66, 9.06], [10.3, 6.9, 10.22], [8.19, 9.46, 8.69], [8.79, 3.7, 5.18], [5.87, 10.93, 9.39], [0.42, 1.01, 9.14], [11.63, 1.18, 3.2], [11.38, 6.78, 6.03], [5.36, 1.89, 8.67], [1.4, 10.7, 8.73], [1.62, 7.12, 8.5], [6.99, 5.93, 11.6], [6.79, 8.7, 11.38], [5.88, 8.0, 4.4], [10.22, 7.86, 0.52], [7.56, 8.68, 2.75], [4.2, 4.17, 2.11], [1.89, 5.86, 11.34], [10.8, 4.6, 10.03], [4.51, 3.59, 11.06], [1.94, 1.26, 4.39], [6.99, 3.97, 0.98]]}}, "density": {"method": "It's an input.", "g_per_cm3": 2.31}, "pressure": {"method": "The static pressure at that density, in r²SCAN+rVV10 by our DFT code.", "known_error": "It was within 1.5 GPa of VASP's in 19 films. It depends on the quench, and isn't a prediction of a deposited film's stress.", "gpa": 1.0}, "thermal_conductivity": {"method": "Calculated by the harmonic theory of Allen and Feldman, in r²SCAN+rVV10 without spin, by our plane-wave PAW DFT code. That relaxed the cell's atoms again at its volume, to 0.003 eV/Å, and found its force constants by perturbation theory, at 500 eV and the k-point (¼, ¼, ¼). They were interpolated to 4×4×4 wavevectors. The long-ranged forces of the Born charges are left out in this cell, where the filled and empty levels at that k-point, which may be a defect's, lie within 0.5 eV, and the levels there are smeared by 0.05 eV. A mode's diffusivity sums its couplings to the others by the heat flux, and we gave that sum's delta function a Gaussian's standard deviation of 1.3 meV, which is four spacings of the lower half of the modes. The modes have Bose–Einstein statistics, and the structure is frozen at every temperature. Anharmonicity, the long free paths of sound waves, any electrons' heat and a film's interfaces are left out.", "known_error": "It failed its check, and can read far too low. For 17 films of silicon nitride, silicon and carbon at room temperature, it gave a median 0.7 of the measured value, and 0.4 to 1.0 for eight in ten. It told them apart no better than one constant does. Hydrogenated silicon came out at a third of the measured value, and a bulk diamond-like carbon at under a tenth. Three carbon films read 0.8 to 1.5 at room temperature, and 0.4 to 0.9 at 100 K.", "cautions": ["Some of these results are doubtful; see the notes after them."], "at_300_k_w_per_m_k": 0.702, "along_x_y_and_z_at_300_k_w_per_m_k": [0.642, 0.707, 0.757], "by_temperature_w_per_m_k": {"100 K": 0.389, "150 K": 0.527, "200 K": 0.612, "250 K": 0.666, "300 K": 0.702, "400 K": 0.745, "500 K": 0.768, "600 K": 0.782}, "notes_on_the_results": {"cautions": ["In this cell, halving or doubling the Gaussian changes the value at 100 K by 14%."]}}, "run_times": ["r²SCAN+rVV10 relaxation, perturbation theory and Allen–Feldman sums in our DFT code (115 atoms): 700 s on 16 vCPUs (AMD EPYC)."]}